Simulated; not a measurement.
{"formula": "Ta2O5", "space_group": "C2/m", "property": "lattice thermal conductivity", "of": {"temperature_K": 300}, "method": {"name": "the phonons' Boltzmann equation with three-phonon, four-phonon and isotope scattering, and wave-like tunnelling between branches, on forces from r²SCAN", "program": "The DFT code, phono3py 4.13 and FourPhonon 1.3, with our own scripts for the force constants", "known_error": "In our test of r²SCAN near 300 K on 44 crystals that are bonded in three dimensions, it lay typically 13% above single crystals' measured values and 50% above polycrystals', and one in ten was off by a factor of 2."}, "notes": ["The conductivity is a mean over directions, for the perfect lattice as it is at 0 K, whether or not that survives to this temperature.", "The force constants were fitted to the forces in 206 randomly displaced supercells, with Born charges found by perturbation theory with r²SCAN.", "The strongest bonds set the cubic forces' share, which says little of a loosely held atom.", "The carriers' medians are weighted by the heat that each mode carries, and that of the free path needn't be the product of the other two. These medians follow whichever modes still carry the heat, so more scattering can raise them.", "The carriers' speed along a direction is only its part that way, and the figures that name no direction are of the mean.", "Branches are counted from the lowest at each wavevector.", "The phonons' mesh has 1,690 wavevectors, and a listed mode's share of the heat is that of all its equivalent wavevectors together. The modes nearest Γ also stand for the longer waves that the mesh misses, so their shares, and those of the lowest frequencies, depend on the mesh.", "Tunnelling between branches is in the conductivity, and is left out of the shares of the heat and of the medians. Tunnelling isn't calculated again for any figure in grains, with one isotope or without four-phonon scattering.", "The grains' walls are taken to scatter every phonon.", "Wavevectors q are in the reciprocal axes of the conventional cell.", "The values leave out spin–orbit coupling.", "The remaining notes are on the crystal's structure and ground state.", "The gap in r²SCAN is typically 20 to 30% too narrow, by our tests."], "caution": "The crystal's structure or ground state is in some doubt; see the notes after the results.", "structure": {"cell": {"a": 12.996, "b": 3.836, "c": 3.879, "beta": 90.36}, "sites": [["Ta", "4i", 0.1459, 0, 0.0296], ["O", "2a", 0, 0, 0], ["O", "4i", 0.1491, 0, 0.5081], ["O", "4i", 0.3148, 0, 0.9983]], "relaxed_in": "r²SCAN", "starting_structure": "a calculated one from the Open Quantum Materials Database"}, "values": {"conductivity_W_per_m_K": 11, "conductivity_by_axis_W_per_m_K": {"a": 6.6, "b": 9.3, "c": 18}, "isotopically_pure_conductivity_W_per_m_K": 11, "conductivity_in_100_nm_grains_W_per_m_K": 8.8, "lattice_thermal_diffusivity_mm2_per_s": 4.9, "isochoric_heat_capacity_MJ_per_m3_K": 2.28, "heat_carriers": {"median_free_path_nm": 16, "median_speed_km_per_s": 4.0, "median_lifetime_ps": 4.3, "percent_of_heat_capacity_that_carries_half_the_heat": 4.1}, "heat_carriers_along_the_best_direction": {"median_speed_km_per_s": 4.4, "median_lifetime_ps": 2.3, "percent_of_heat_capacity_that_carries_half_the_heat": 2.6}, "heat_carriers_along_the_worst_direction": {"median_speed_km_per_s": 2.9, "median_lifetime_ps": 5.4, "percent_of_heat_capacity_that_carries_half_the_heat": 0.62}, "frequency_below_which_heat_is_carried_cm-1": {"50%": 93, "90%": 290}, "percent_of_heat_by_frequency_cm-1": {"0 to 50": 20, "50 to 100": 36, "100 to 150": 18, "150 to 200": 7, "200 to 250": 6, "250 to 300": 4, "300 to 350": 2, "350 to 400": 2, "over 400": 5}, "percent_of_heat_by_branch": {"1": 17, "2": 27, "3": 20, "4": 8, "5": 4, "6": 3, "7 to 21": 21}, "modes_that_carry_the_most_heat": [{"branch": 2, "at": "q = (1/5, 0, 0)", "equivalent_wavevectors": 2, "frequency_cm-1": 15, "speed_km_per_s": 2.9, "lifetime_ps": 360, "percent_of_heat": 2.1}, {"branch": 2, "at": "q = (0, 1/13, 0)", "equivalent_wavevectors": 2, "frequency_cm-1": 18, "speed_km_per_s": 2.6, "lifetime_ps": 240, "percent_of_heat": 1.7}, {"branch": 2, "at": "q = (0, 0, 1/13)", "equivalent_wavevectors": 2, "frequency_cm-1": 18, "speed_km_per_s": 2.6, "lifetime_ps": 170, "percent_of_heat": 1.2}, {"branch": 1, "at": "q = (1/5, 1/13, 0)", "equivalent_wavevectors": 4, "frequency_cm-1": 23, "speed_km_per_s": 2.6, "lifetime_ps": 110, "percent_of_heat": 1.2}, {"branch": 3, "at": "q = (0, 1/13, 0)", "equivalent_wavevectors": 2, "frequency_cm-1": 45, "speed_km_per_s": 6.3, "lifetime_ps": 24, "percent_of_heat": 1.0}, {"branch": 3, "at": "q = (1/5, 0, 0)", "equivalent_wavevectors": 2, "frequency_cm-1": 35, "speed_km_per_s": 6.4, "lifetime_ps": 26, "percent_of_heat": 0.8}, {"branch": 1, "at": "q = (0, 1/13, 1/13)", "equivalent_wavevectors": 4, "frequency_cm-1": 22, "speed_km_per_s": 2.6, "lifetime_ps": 57, "percent_of_heat": 0.7}, {"branch": 3, "at": "q = (1/5, 1/13, 0)", "equivalent_wavevectors": 4, "frequency_cm-1": 51, "speed_km_per_s": 5.3, "lifetime_ps": 14, "percent_of_heat": 0.6}], "heat_capacity_weighted_anharmonic_linewidth_percent_of_frequency": 2.8, "cubic_forces_at_classical_thermal_displacements_percent_of_harmonic": 13, "four_phonon_percent_of_heat_carrying_phonons_scattering": 11, "tunnelling_percent_of_conductivity": 4}, "measured": ["Measured on Ta2O5 (phase not stated): thermal conductivity 0.12 W/(m K) (cross-plane, 0.5-2.0 um sputtered film on silicon).", "Measured on Ta2O5 (phase not stated): thermal conductivity 0.2 W/(m K) (thin film coating, photothermal displacement)."], "ground_state": {"method": "r²SCAN", "program": "dft", "energy_above_hull_meV_per_atom": 14, "magnetic_order": "none"}, "notes_on_the_results": {"notes": ["The conductivity would be 15% higher without four-phonon scattering, and 4% lower in the relaxation-time approximation.", "Our own correction for the longest sound waves, which phono3py's mesh samples poorly, gives 6% of the conductivity.", "A separate calculation of its harmonic spectrum, by frozen waves, found no imaginary mode at its own wavevectors.", "The remaining notes are on the crystal's structure and ground state.", "The crystal lies 14 meV per atom above another structure of this formula, one built by analogy with a form of Nb₂O₅, in space group C2/c."]}, "run_times": {"this_property": ["Drawing of randomly displaced supercells: 1 s on 4 vCPUs (Intel Xeon).", "r²SCAN single point, 210 runs: from 6 s (28 atoms, 2×2×2 k-mesh) to 21 s (35 atoms, 15 k-points) on 4 vCPUs (AMD EPYC), summing to 40 min.", "r²SCAN DFPT permittivity and Born charges with their ground state (7 atoms, 100 k-points, 100-point k-mesh for the density and further k-points of its own for the field's response): 12 s on 16 vCPUs (AMD EPYC).", "phono3py and FourPhonon, phonon Boltzmann transport with three-phonon scattering and randomly sampled four-phonon processes, after a fit of force constants to given forces (7 atoms, 1,690 three-phonon q-points): 11 min on 16 vCPUs (AMD EPYC).", "Together these used 5.7 vCPU-hours."]}}